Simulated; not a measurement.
{"formula": "C2H9CoNO7P2", "space_group": "P-1", "property": "orbital make-up of the electronic states", "method": {"name": "r²SCAN+U+rVV10 (U = 2.3 eV on Co), with Löwdin's projections of the states", "program": "our DFT code", "known_error": "In our tests on eleven compounds of Cr to Ni, VASP's U, which acts on other orbitals than our DFT code's, gave the d states 1 to 9 points more of the valence edge, in one made the lowest empty state another band's, and moved the d states' centre up by up to 0.4 eV and the anion's p down by up to 0.6 in the five where those were compared, while another choice of orbitals often changes a share by 10 to 60% of itself."}, "notes": ["Our DFT code projects the states on free atoms' orbitals, made orthogonal by Löwdin's method, and our own script averages over energy, so counts and shares are approximate.", "A shell's centre is the mean energy of the middle 80% of its filled states, over all its element's atoms, and its marks are the means around their 10% and 90% points. Its count includes its share of the bonds, so a formally empty shell has one too.", "What a shell has below the lowest energy that is counted, as in the 2s bands of N, O and F, is left out, so its count can be short.", "Energies are from the valence-band top, and states are counted down to −12 eV. A shell may have gaps between its marks, so its centre is a mean and needn't be a level. Weight in a distant band can pull a mark far out, and the centre too.", "The U lowers the filled states of the shell that it acts on and raises the empty ones, so these figures depend on its size.", "The shares of the highest filled and the lowest empty state are means over any states that are degenerate with them. Those within 0.3 eV can differ, since a flatter band nearby can outweigh that state.", "The rest of the states lies in shells that aren't named, such as most elements' outer s, or in no orbital, as between the atoms. Most metals' empty p shells aren't projected on, so their neighbours' counts and shares take in part of that weight.", "The remaining notes are on the crystal's structure and ground state.", "In our tests on oxides, the gap in r²SCAN with a U missed measured ones by 0.5 eV on average, and was about as often too wide as too narrow.", "r²SCAN+U+rVV10 can choose the wrong magnetic order, or give one to a crystal that really has none."], "caution": "The crystal's structure or ground state is in some doubt; see the notes after the results.", "values": {"filled_shells": {"N 2p": {"electrons_per_atom": 4.3, "centre_eV": -7.21, "lower_mark_eV": -8.0, "upper_mark_eV": -4.1}, "H 1s": {"electrons_per_atom": 0.5, "centre_eV": -6.55, "lower_mark_eV": -10.0, "upper_mark_eV": -3.3}, "Co 3d": {"electrons_per_atom": 7.2, "centre_eV": -2.18, "lower_mark_eV": -5.1, "upper_mark_eV": -0.1}, "C 2p": {"electrons_per_atom": 3.1, "centre_eV": -4.89, "lower_mark_eV": -8.9, "upper_mark_eV": -1.6}, "P 3p": {"electrons_per_atom": 1.3, "centre_eV": -5.73, "lower_mark_eV": -9.3, "upper_mark_eV": -2.6}, "O 2p": {"electrons_per_atom": 5.0, "centre_eV": -3.68, "lower_mark_eV": -7.7, "upper_mark_eV": -1.2}}, "shares_within_0.3_eV_of_the_valence_band_top_percent": {"Co 3d": 75, "O 2p": 22, "C 2p": 1, "the rest": 2}, "shares_within_0.3_eV_of_the_conduction_band_bottom_percent": {"Co 3d": 95, "O 2p": 3, "P 3p": 1, "the rest": 1}, "shares_of_the_highest_filled_state_percent": {"Co 3d": 71, "O 2p": 25, "C 2p": 1, "P 3p": 1, "the rest": 1}, "shares_of_the_lowest_empty_state_percent": {"Co 3d": 96, "O 2p": 2, "the rest": 1}}, "structure": {"cell": {"a": 5.467, "b": 7.659, "c": 9.795, "alpha": 71.08, "beta": 82.51, "gamma": 87.78}, "sites": [["N", "2i", 0.2001, 0.1425, 0.3659], ["H", "2i", 0.0425, 0.1782, 0.3156], ["H", "2i", 0.1332, 0.7946, 0.0634], ["H", "2i", 0.1577, 0.1208, 0.476], ["H", "2i", 0.1979, 0.3886, 0.0365], ["H", "2i", 0.2404, 0.8438, 0.8415], ["H", "2i", 0.2599, 0.1509, 0.0605], ["H", "2i", 0.2846, 0.0297, 0.3446], ["H", "2i", 0.3139, 0.2579, 0.3307], ["H", "2i", 0.4883, 0.3205, 0.968], ["Co", "2i", 0.1688, 0.6361, 0.3637], ["C", "2i", 0.1943, 0.3181, 0.8428], ["C", "2i", 0.2909, 0.2917, 0.9864], ["P", "2i", 0.2843, 0.5464, 0.71], ["P", "2i", 0.2887, 0.1424, 0.7552], ["O", "2i", 0.0744, 0.6825, 0.1415], ["O", "2i", 0.1051, 0.1583, 0.648], ["O", "2i", 0.1303, 0.5579, 0.5864], ["O", "2i", 0.2093, 0.6963, 0.7767], ["O", "2i", 0.2438, 0.9512, 0.8824], ["O", "2i", 0.4389, 0.4592, 0.331], ["O", "2i", 0.4419, 0.8405, 0.307]], "relaxed_in": "r²SCAN+U+rVV10 (U = 2.3 eV on Co)", "starting_structure": "a measured one from the Crystallography Open Database"}, "ground_state": {"method": "r²SCAN+U+rVV10", "program": "our DFT code", "energy_above_hull_meV_per_atom": 89, "magnetic_order": "antiferromagnetic"}, "notes_on_the_results": {"notes": ["The remaining notes are on the crystal's structure and ground state.", "The electrons with a U may settle in several states, and this is the lowest that a search found in this cell."]}, "run_times": {"this_property": ["Our DFT code, r²SCAN+U+rVV10 single point with density of states (88 atoms, 3×3×3 k-mesh, 294-point k-mesh for the density of states, spin-polarised): 6.8 min on 16 vCPUs (AMD EPYC)."]}}